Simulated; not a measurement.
{"formula": "La2CoRuO8", "space_group": "P-1", "property": "electric field gradients and quadrupole couplings", "method": {"name": "r²SCAN+U (U = 2.3 eV on Co)", "program": "dft", "known_error": "In our tests on 74 crystals, none a known magnet or with a U, 83 quadrupole couplings lay typically 10% from the measured ones, but small ones can be far off, and in four salts with nearly degenerate d orbitals Fe's Mössbauer splittings were mostly 1.6 to 3 times too large."}, "notes": ["The gradients are for atoms at rest. Vzz is the tensor's principal value of largest size. A coupling is the size of eQVzz/h, for the isotope's tabulated quadrupole moment Q (Stone, IAEA, INDC(NDS)-0833, 2021). A site's number counts its element's sites in the structure's order.", "The gradients are those of the magnetic state, whose order, uneven filling of the orbitals or slight distortion can give a site a gradient or an asymmetry that the structure's symmetry forbids. Where it makes a site's atoms differ, the largest is given. An NQR line leaves out the hyperfine field of that order, which would split it.", "The remaining notes are on the crystal's structure and ground state.", "r²SCAN+U can choose the wrong magnetic order, or give one to a crystal that really has none."], "caution": "Some of these results are doubtful; see the notes after them.", "structure": {"cell": {"a": 4.29, "b": 5.206, "c": 6.939, "alpha": 85.26, "beta": 87.86, "gamma": 84.57}, "sites": [["La", "2i", 0.2981, 0.4891, 0.7541], ["Co", "1a", 0, 0, 0], ["Ru", "1b", 0, 0, 0.5], ["O", "2i", 0.1971, 0.0078, 0.7566], ["O", "2i", 0.2062, 0.6817, 0.059], ["O", "2i", 0.1961, 0.2897, 0.3891], ["O", "2i", 0.3158, 0.7794, 0.4297]], "relaxed_in": "r²SCAN+U (U = 2.3 eV on Co)", "starting_structure": "a calculated one from the Alexandria database"}, "values": {"sites": {"La": {"Vzz_1e21_V_per_m2": -13.5, "asymmetry": 0.16, "isotope": "139La", "quadrupole_coupling_size_MHz": 67.4, "highest_NQR_line_MHz": 14.4}, "Co": {"Vzz_1e21_V_per_m2": 7.68, "asymmetry": 0.87, "Vzz_axis": "at 27° to its shortest bond (to O)", "isotope": "59Co", "quadrupole_coupling_size_MHz": 78.0, "highest_NQR_line_MHz": 15.3}, "Ru": {"Vzz_1e21_V_per_m2": 11.0, "asymmetry": 0.38, "isotope": "101Ru", "quadrupole_coupling_size_MHz": 123, "highest_NQR_line_MHz": 35.8}, "O1": {"Vzz_1e21_V_per_m2": 9.03, "asymmetry": 0.38, "isotope": "17O", "quadrupole_coupling_size_MHz": 5.59, "highest_NQR_line_MHz": 1.63}, "O2": {"Vzz_1e21_V_per_m2": 7.09, "asymmetry": 0.22, "isotope": "17O", "quadrupole_coupling_size_MHz": 4.39, "highest_NQR_line_MHz": 1.3}, "O3": {"Vzz_1e21_V_per_m2": -3.53, "asymmetry": 0.79, "isotope": "17O", "quadrupole_coupling_size_MHz": 2.19, "highest_NQR_line_MHz": 0.599}, "O4": {"Vzz_1e21_V_per_m2": 4.39, "asymmetry": 0.08, "isotope": "17O", "quadrupole_coupling_size_MHz": 2.72, "highest_NQR_line_MHz": 0.815}}}, "ground_state": {"method": "r²SCAN+U", "program": "dft", "energy_above_hull_meV_per_atom": 141, "magnetic_order": "antiferromagnetic"}, "notes_on_the_results": {"notes": ["By Löwdin's projections, Co's d orbitals hold 7.15 electrons, and dxy + dx²−y² − (dxz + dyz)/2 − dz² is +0.45, with z along the axis of Vzz. These counts move charge from anions to cations, so they compare only between sites with like neighbours, and to about 0.03 electron. A positive imbalance makes Vzz more positive, but uneven p orbitals, which aren't counted, often outweigh it.", "Where the asymmetry is near 1, Vzz's sign and axis say little.", "The remaining notes are on the crystal's structure and ground state.", "The electrons with a U may settle in several states, and this is the lowest that a search found in this cell.", "The crystal has moments on Ru, which has no U, and in our tests on such compounds the gap in r²SCAN+U was typically a third of HSE06's.", "The ground state leaves out spin–orbit coupling, which is strong on Ru, and can change or remove the moments, and with them the order and any gap."]}, "run_times": {"this_property": ["r²SCAN+U single point with electric field gradients (24 atoms, 140 k-points, spin-polarised): 46 s on 16 vCPUs (AMD EPYC).", "r²SCAN+U single point (24 atoms, 140 k-points, spin-polarised): 64 s on 16 vCPUs (AMD EPYC).", "Together these used 29 vCPU-minutes."]}}